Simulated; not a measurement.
{"formula": "KGaSnSe4", "space_group": "I222", "property": "the gap in a hybrid made for molecules, with unscreened exchange at long range", "method": {"name": "a long-range corrected hybrid, starting from the crystal as relaxed in r²SCAN+rVV10", "program": "dft", "settings": {"hybrid": "CAM-B3LYP"}, "run_in": "CAM-B3LYP", "as_run": ["The DFT code calculated the crystal as relaxed in r²SCAN+rVV10, with no atom moved, in CAM-B3LYP, which has 19% exact exchange at short range and 65% at long range, with parameters fitted to molecules."], "in_general": "CAM-B3LYP (Yanai et al., 2004) and LC-ωPBE (Vydrov and Scuseria, 2006) lack a crystal's screening. Spin–orbit coupling and zero-point motion are left out. Allowing for those, in our tests CAM-B3LYP's gaps were 1 to 3 eV too wide in semiconductors and main-group oxides, and LC-ωPBE's 4 to 5, reaching 5 and 7 with partly filled d shells. CAM-B3LYP was within about 1 eV in alkali halides and alkaline-earth fluorides. The DFT code gives the levels and the moments. Our own scripts find the band edges, taking levels between the k-mesh's points from a like hybrid of shorter range.", "caveats": ["The real crystal is tetragonal, of the TlSe type, with Ga and Sn mixed on one site and half its K sites empty. This is an ordered model of it, in I222."]}, "notes": ["The DFT code calculated the crystal as relaxed in r²SCAN+rVV10, with no atom moved, in CAM-B3LYP, which has 19% exact exchange at short range and 65% at long range, with parameters fitted to molecules."], "structure": {"cell": {"a": 6.434, "b": 8.118, "c": 8.126}, "sites": [["K", "2a", 0, 0, 0], ["Ga", "2c", 0, 0, 0.5], ["Sn", "2d", 0, 0.5, 0], ["Se", "8k", 0.2368, 0.1676, 0.662]], "relaxed_in": "r²SCAN+rVV10", "starting_structure": "a guess, made by ordering the partly filled sites of an entry of the Crystallography Open Database"}, "values": {"band_gap_by_CAM-B3LYP_in_eV": 5.24}, "notes_on_the_results": {"notes": ["Band gap (CAM-B3LYP): 5.24 eV, indirect, from a point near k = (0, 0.28, 0.27) to the zone-boundary point k = (0, 0, 1). The least direct gap is 5.37 eV, at the zone-boundary point k = (0, 0, 1). r²SCAN+rVV10's own gap is 1.98 eV, and direct. Here k is in the reciprocal axes of the conventional cell."]}, "run_times": {"this_calculation": ["CAM-B3LYP single point (7 atoms, 45 k-points): 32 s on 16 vCPUs (AMD EPYC).", "The DFT code, double-range-separated hybrid single point with band energies (7 atoms, 45 k-points, bands at 8 k-points): 52 s on 16 vCPUs (Intel Xeon).", "Together these used 22 vCPU-minutes."]}}